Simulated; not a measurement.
{"formula": "TaNbB3", "space_group": "Cmcm", "property": "Bader charges", "method": {"name": "r²SCAN, with Bader's analysis of the density", "program": "our DFT code", "known_error": "In our tests on over 100 crystals, our DFT code's and VASP's mean charges of an element differed by 0.01 e in the median, and by about 0.3 e at most, in perchlorates, where our DFT code's match a calculation with all the electrons."}, "notes": ["Sites are numbered by element in the order of the structure's list, and are given only where an element's atoms differ by 0.05 e or more.", "A Bader charge is not an oxidation state: in a salt it's usually smaller, and in an alloy it also counts how the atoms share the space.", "Our own script averages the atoms' charges, and gives any maximum of the density on a bond between two like atoms of a non-metal or metalloid to those atoms.", "Electrons between the atoms, as in an electride, count as an atom's unless the density has a maximum there.", "The values leave out spin–orbit coupling."], "structure": {"cell": {"a": 3.303, "b": 19.421, "c": 3.122}, "sites": [["Ta", "4c", 0, 0.2028, 0.25], ["Nb", "4c", 0, 0.9309, 0.25], ["B", "4c", 0, 0.3335, 0.25], ["B", "4c", 0, 0.5231, 0.25], ["B", "4c", 0, 0.6159, 0.25]], "relaxed_in": "r²SCAN", "starting_structure": "a calculated one, made by putting other elements into a structure from the Materials Project or the Crystallography Open Database and relaxing it with the learned potential PET-OMat"}, "values": {"mean_charges_e": {"Ta": 1.16, "Nb": 1.43, "B": -0.86}, "charges_of_unlike_sites_e": {"B1": -1.03, "B2": -0.73, "B3": -0.82}, "mean_basin_volumes_Å3": {"Ta": 12.8, "Nb": 11.3, "B": 8.6}}, "ground_state": {"method": "r²SCAN", "program": "our DFT code", "energy_above_hull_meV_per_atom": 0, "magnetic_order": "none"}, "run_times": {"this_property": ["Our DFT code, r²SCAN single point with Bader charges (10 atoms, 900 k-points): 35 s on 4 vCPUs (AMD EPYC)."]}}